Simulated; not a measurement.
{"formula": "CaIrZn3", "space_group": "P4/nmm", "property": "electric field gradients and quadrupole couplings", "method": {"name": "r²SCAN", "program": "dft", "known_error": "These runs use's own PAW data, which differ from the ground state's."}, "notes": ["The gradients are for atoms at rest. Vzz is the tensor's principal value of largest size. A coupling is the size of eQVzz/h, for the isotope's tabulated quadrupole moment Q (Stone, IAEA, INDC(NDS)-0833, 2021). A site's number counts its element's sites in the structure's order.", "Spin–orbit coupling is left out, which can move the gradients at and beside Ir. In our tests it moved some heavy elements' by next to nothing, and Bi's in Bi₂Se₃ by over half."], "caution": "Some of these results are doubtful; see the notes after them.", "values": {"sites": {"Ca": {"Vzz_1e21_V_per_m2": 2.91, "asymmetry": 0.0, "isotope": "43Ca", "quadrupole_coupling_size_MHz": 2.88, "highest_NQR_line_MHz": 0.616}, "Ir": {"Vzz_1e21_V_per_m2": -13.0, "asymmetry": 0.0, "Vzz_axis": "along c (towards a neighbouring Zn)", "isotope": "191Ir", "quadrupole_coupling_size_MHz": 257, "highest_NQR_line_MHz": 129}, "Zn1": {"Vzz_1e21_V_per_m2": -14.8, "asymmetry": 0.0, "isotope": "67Zn", "quadrupole_coupling_size_MHz": 43.6, "highest_NQR_line_MHz": 13.1}, "Zn2": {"Vzz_1e21_V_per_m2": -14.3, "asymmetry": 0.14, "isotope": "67Zn", "quadrupole_coupling_size_MHz": 42.1, "highest_NQR_line_MHz": 12.6}}}, "structure": {"origin_choice": 2, "cell": {"a": 6.128, "c": 5.12}, "sites": [["Ca", "2a", 0.75, 0.25, 0], ["Ir", "2c", 0.25, 0.25, 0.2792], ["Zn", "2c", 0.25, 0.25, 0.804], ["Zn", "4e", 0, 0, 0.5]], "relaxed_in": "r²SCAN", "starting_structure": "a calculated one from the Open Quantum Materials Database"}, "ground_state": {"method": "r²SCAN", "program": "dft", "energy_above_hull_meV_per_atom": 39, "magnetic_order": "none"}, "notes_on_the_results": {"notes": ["By Löwdin's projections in the DFT code, Ir's d orbitals hold 8.57 electrons, and dxy + dx²−y² − (dxz + dyz)/2 − dz² is +0.05, with z along the axis of Vzz. These counts move charge from anions to cations, so they compare only between sites with like neighbours, and to about 0.03 electron. A positive imbalance makes Vzz more positive, but uneven p orbitals, which aren't counted, often outweigh it.", "The gradient at Ir is less sure than the known error says.", "At Ca, Zn1 and Zn2, a coarser mesh of k-points may change the gradient by up to a quarter, or by 0.04 × 10²¹ V/m² where it is small."]}, "run_times": {"this_property": ["r²SCAN single point with electric field gradients (10 atoms, 2,048 k-points): 90 s on 4 vCPUs (Intel Xeon).", "r²SCAN single point with electric field gradients on a coarser k-mesh as a check (10 atoms, 1,008 k-points): 52 s on 4 vCPUs (Intel Xeon).", "r²SCAN single point (10 atoms, 448 k-points): 27 s on 4 vCPUs (AMD EPYC).", "Together these used 11 vCPU-minutes."]}}